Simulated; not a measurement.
{"formula": "Cs5InBr6", "space_group": "C2/m", "property": "effective masses", "method": {"name": "r²SCAN+rVV10 without spin–orbit coupling or phonons, as the bare bands' conductivity masses, averaged over each edge's carriers at 300 K", "program": "The DFT code and BoltzTraP2 26.3.1", "known_error": "We have no test on bands as narrow as its holes', whose masses depend strongly on the functional, and whose real carriers often hop as small polarons, while in our tests the electrons' masses of 12 semiconductors were 8% off HSE06's."}, "notes": ["A carrier's mass is the harmonic mean over directions.", "The distance to the next band is the least at one k-point, among the states within 0.1 eV of the edge.", "Spin–orbit coupling on its heavy atoms can change the masses markedly.", "Coordinates of k are in the reciprocal axes of the conventional cell.", "The remaining notes are on the crystal's structure and ground state.", "The gap of a halide in r²SCAN+rVV10 is typically 25 to 35% too narrow, by our tests."], "values": {"electron_mass_mₑ": 1.5, "electron_masses_by_direction_mₑ": {"at 16° from a": 1.1, "along b": 1.4, "at 16° from the normal to the ab plane": 2.8}, "electron_density_of_states_mass_mₑ": 1.6, "effective_density_of_conduction_states_at_300_K_per_cm3": 5.1e+19, "conduction_bottom_at": "zone-boundary point k = (0, 0, 0.5)", "distance_to_the_next_conduction_band_eV": 0.25, "hole_mass_mₑ": 7.4, "hole_masses_by_direction_mₑ": {"at 3° from [10−1]": 3.6, "at 3° from [101]": 10, "along b": 36}, "hole_density_of_states_mass_mₑ": 9.9, "effective_density_of_valence_states_at_300_K_per_cm3": 7.9e+20, "valence_top_at": "zone-boundary point k = (0, 0, 0.5)", "distance_to_the_next_valence_band_eV": 1.09}, "structure": {"cell": {"a": 8.708, "b": 15.078, "c": 8.704, "beta": 109.54}, "sites": [["Cs", "2a", 0, 0, 0], ["Cs", "4g", 0, 0.3294, 0], ["Cs", "4h", 0, 0.1654, 0.5], ["In", "2d", 0, 0.5, 0.5], ["Br", "4i", 0.2652, 0, 0.7438], ["Br", "8j", 0.2378, 0.3414, 0.7392]], "relaxed_in": "r²SCAN+rVV10", "starting_structure": "a calculated one from the Alexandria database"}, "ground_state": {"method": "r²SCAN+rVV10", "program": "dft", "energy_above_hull_meV_per_atom": 62, "magnetic_order": "none"}, "run_times": {"this_property": ["r²SCAN+rVV10 single point with band energies, 5 runs (12 atoms, 3×3×3 k-mesh): from 8 s (bands at 39 k-points) to 31 s (bands at 320 k-points) on 16 vCPUs (Intel Xeon), summing to 1.8 min.", "BoltzTraP2, band interpolation and Boltzmann transport (12 atoms, 5 bands, 410 irreducible k-points): 5 s on 4 vCPUs (AMD EPYC).", "Together these used 29 vCPU-minutes."]}}